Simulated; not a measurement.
{"formula": "Sr3PdSn3Bi2", "space_group": "P-62m", "property": "Bader charges", "method": {"name": "r²SCAN+rVV10, with Bader's analysis of the density", "program": "our DFT code", "known_error": "In our tests on over 100 crystals, our DFT code's and VASP's mean charges of an element differed by 0.01 e in the median, and by about 0.3 e at most, in perchlorates, where our DFT code's match a calculation with all the electrons."}, "notes": ["A Bader charge is not an oxidation state: in a salt it's usually smaller, and in an alloy it also counts how the atoms share the space.", "Our own script averages the atoms' charges, and gives any maximum of the density on a bond between two like atoms of a non-metal or metalloid to those atoms.", "Electrons between the atoms, as in an electride, count as an atom's unless the density has a maximum there.", "The values leave out spin–orbit coupling."], "structure": {"cell": {"a": 8.22, "c": 4.571}, "sites": [["Sr", "3f", 0.3907, 0, 0], ["Pd", "1a", 0, 0, 0], ["Sn", "3g", 0.7805, 0, 0.5], ["Bi", "2d", "1/3", "2/3", 0.5]], "relaxed_in": "r²SCAN+rVV10", "starting_structure": "a calculated one from the Alexandria database"}, "values": {"mean_charges_e": {"Sr": 1.37, "Pd": -0.87, "Sn": -0.31, "Bi": -1.16}, "mean_basin_volumes_Å3": {"Sr": 20.5, "Pd": 24.2, "Sn": 32.1, "Bi": 42.8}}, "ground_state": {"method": "r²SCAN+rVV10", "program": "our DFT code", "energy_above_hull_meV_per_atom": 63, "magnetic_order": "none"}, "run_times": {"this_property": ["Our DFT code, r²SCAN+rVV10 single point with Bader charges (9 atoms, 396 k-points): 39 s on 4 vCPUs (AMD EPYC)."]}}